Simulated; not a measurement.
{"formula": "KV2SbO8", "space_group": "C2/m", "property": "spin–orbit splittings at the band edges", "method": {"name": "r²SCAN with spin–orbit coupling", "program": "dft", "known_error": "In our tests on 11 semiconductors with no atom heavier than tellurium, r²SCAN's split-off energies were typically 5% under the measured ones (in Carrier and Wei, arXiv:cond-mat/0403409), while its gaps are usually too narrow, and its spin splittings have had only one test against measurement (Sakano et al., arXiv:1205.3005)."}, "notes": ["The bands, and so the gap, were made self-consistent with spin–orbit coupling, with no atom moved.", "The crystal has an inversion, which with time reversal keeps every level twofold, so no band's spins are split.", "Coordinates of k are in the reciprocal axes of the conventional cell.", "The remaining notes are on the crystal's structure and ground state.", "In a chromate or an alkali metal's vanadate, the gap in r²SCAN can be too wide, as four were by 15 to 23% in our tests."], "values": {"r²SCAN_gap_without_the_coupling_eV": 3.17, "r²SCAN_gap_with_the_coupling_eV": 3.17, "valence_top_at": "zone-boundary point k = (0, 0, 0.5)", "conduction_bottom_at": "near k = (0.03, 0.58, 0.06)", "valence_spin_splitting_meV": 0, "valence_spin_splitting_coefficient_α_eV_Å": 0, "conduction_spin_splitting_meV": 0, "conduction_spin_splitting_coefficient_α_eV_Å": 0}, "structure": {"cell": {"a": 8.741, "b": 5.643, "c": 7.747, "beta": 93.69}, "sites": [["K", "2a", 0, 0, 0], ["V", "4i", 0.3715, 0, 0.7047], ["Sb", "2c", 0, 0, 0.5], ["O", "4i", 0.224, 0, 0.5466], ["O", "4i", 0.3117, 0, 0.8965], ["O", "8j", 0.0181, 0.2412, 0.3185]], "relaxed_in": "r²SCAN", "starting_structure": "a calculated one from the Alexandria database"}, "ground_state": {"method": "r²SCAN", "program": "dft", "energy_above_hull_meV_per_atom": 0, "magnetic_order": "none"}, "notes_on_the_results": {"notes": ["Without the coupling, neither edge is a threefold level that lies clear of the other bands, so no split-off energy is given."]}, "run_times": {"this_property": ["r²SCAN+SOC single point with band energies (12 atoms, 48 k-points, with a search for the band edges over many further k-points): 5 s on 16 vCPUs (AMD EPYC)."]}}